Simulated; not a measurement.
{"formula": "Ca2CdBr6", "space_group": "C2/m", "property": "relaxed structure and formation energy", "method": {"name": "r²SCAN+rVV10", "program": "dft", "known_error": "On layered crystals in our tests, it missed measured formation enthalpies by 0.08 eV per atom and volumes by 1.9% on average. Its competing phases and elements may have used any of our builds. Put on one zero, their energies agreed within 0.13 meV per atom in nine of ten, but about one magnetic run in fifty ended in another state."}, "notes": ["A learned potential took the relaxation's first steps, and DFT finished it. No distortion of lower symmetry was looked for, except any that an order of spins or orbitals brings, so the crystal may be unstable against one.", "The hull is built from a list of measured and predicted phases of these elements, in the same method. Most of those were relaxed by a learned potential and then loosely by DFT, which in a few left the potential's cell as it was.", "A label such as Br1 counts that element's sites, in the structure's order.", "The formation energy is relative to fcc Ca, hcp Cd and solid Br₂.", "Our list of phases has no other structure of this formula, so none was compared.", "The gap of a halide in r²SCAN+rVV10 is typically 25 to 35% too narrow, by our tests."], "values": {"formation_energy_eV_per_atom": -1.872, "energy_above_hull_meV_per_atom": 10, "cohesive_energy_eV_per_atom": 3.5, "band_gap_eV": 3.7, "gap_is_direct": true, "least_direct_gap_eV": 3.7, "density_g_per_cm3": 4.0, "volume_Å3_per_atom": 31.01, "magnetic_order": "none", "dimensions_of_bonding": 2, "is_polar": false, "nearest_neighbours_Å": {"Cd–Br": 2.79, "Ca–Br": 2.88}, "neighbours": {"Ca": "6 Br (4 at 2.88 and 2 at 2.89 Å) [CaBr₆ octahedron, angles 86 to 94°]", "Cd": "6 Br (2 at 2.79 and 4 at 2.81 Å) [CdBr₆ octahedron, angles 85 to 95°]", "Br1": "1 Cd at 2.79 Å and 2 Ca at 2.88 Å", "Br2": "3 Ca (2 at 2.88 and 1 at 2.89 Å)", "Br3": "2 Cd at 2.81 Å and 1 Ca at 2.89 Å"}, "lowest_mixture_of_other_formulas": [{"formula": "CaBr2", "space_group": "R-3m", "share_of_atoms": 0.667, "formation_energy_eV_per_atom": -2.298, "structure_is_from": "Alexandria"}, {"formula": "CdBr2", "space_group": "P6_3mc", "share_of_atoms": 0.333, "formation_energy_eV_per_atom": -1.048, "structure_is_from": "the Materials Project"}], "energy_above_that_mixture_meV_per_atom": 10}, "structure": {"cell": {"a": 14.457, "b": 4.135, "c": 9.541, "beta": 101.88}, "sites": [["Ca", "4i", 0.335, 0, 0.6711], ["Cd", "2a", 0, 0, 0], ["Br", "4i", 0.0233, 0, 0.2972], ["Br", "4i", 0.3062, 0, 0.3619], ["Br", "4i", 0.366, 0, 0.9802]], "relaxed_in": "r²SCAN+rVV10", "before_relaxation": {"source": "a calculated one from the Alexandria database", "space_group": "C2/m", "cell": {"a": 14.926, "b": 4.22, "c": 10.647, "beta": 108.36}, "sites": [["Ca", "4i", 0.3342, 0, 0.671], ["Cd", "2a", 0, 0, 0], ["Br", "4i", 0.0237, 0, 0.2732], ["Br", "4i", 0.3075, 0, 0.3862], ["Br", "4i", 0.3649, 0, 0.957]]}}, "notes_on_the_results": {"notes": ["Through its 6 Br, Ca shares edges with 4 Ca and 2 Cd. Through its 6 Br, Cd shares edges with 4 Ca and 2 Cd.", "The strongest bonds, judged by their lengths, form layers, and the shortest contact between those is Br–Br at 3.91 Å.", "The CaBr₂ in the mixture lies 7 meV per atom below a measured form, which is in space group Pnnm (COD 4031227).", "No moments survive from a start with parallel spins.", "The band gap is direct, at Γ."]}, "run_times": {"relaxation_and_ground_state": ["The learned potential PET-MAD, first guess at the structure, which DFT may not use (9 atoms): 11 s on 4 vCPUs (Intel Xeon).", "r²SCAN+rVV10 single point (9 atoms, 36 k-points, spin-polarised): 16 s on 4 vCPUs (Intel Xeon).", "r²SCAN+rVV10 relaxation, 3 runs (9 atoms): from 7 s (36 k-points, 2 steps) to 15 s (144 k-points, 2 steps) on 16 vCPUs (Intel Xeon), summing to 35 s.", "r²SCAN+rVV10 single point with band energies (9 atoms, 36 k-points, bands at 85 k-points): 14 s on 16 vCPUs (Intel Xeon).", "r²SCAN+rVV10 single point with band energies (9 atoms, 36 k-points, bands at 13 k-points): 11 s on 4 vCPUs (Intel Xeon).", "Together these used 16 vCPU-minutes."]}}